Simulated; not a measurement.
{"formula": "ScTeSe4", "space_group": "C2/m", "property": "electric field gradients and quadrupole couplings", "method": {"name": "r²SCAN+rVV10", "program": "dft", "known_error": "In our tests on 74 crystals, 83 quadrupole couplings of various elements lay typically 10% from the measured ones, and within 25% four times in five, though small ones can be far off."}, "notes": ["The gradients are for atoms at rest. Vzz is the tensor's principal value of largest size. A coupling is the size of eQVzz/h, for the isotope's tabulated quadrupole moment Q (Stone, IAEA, INDC(NDS)-0833, 2021). A site's number counts its element's sites in the structure's order.", "Spin–orbit coupling is left out, which can move the gradients at and beside Te. In our tests it moved some heavy elements' by next to nothing, and Bi's in Bi₂Se₃ by over half."], "caution": "Some of these results are doubtful; see the notes after them.", "values": {"sites": {"Sc": {"Vzz_1e21_V_per_m2": 0.97, "asymmetry": 0.74, "Vzz_axis": "towards a neighbouring Se", "isotope": "45Sc", "quadrupole_coupling_size_MHz": 5.15, "highest_NQR_line_MHz": 1.04}, "Te": {"Vzz_1e21_V_per_m2": 4.89, "asymmetry": 0.13}, "Se1": {"Vzz_1e21_V_per_m2": -34.7, "asymmetry": 0.19}, "Se2": {"Vzz_1e21_V_per_m2": 30.0, "asymmetry": 0.37}}}, "structure": {"cell": {"a": 12.078, "b": 3.825, "c": 6.755, "beta": 96.62}, "sites": [["Sc", "2a", 0, 0, 0], ["Te", "2d", 0, 0.5, 0.5], ["Se", "4i", 0.135, 0, 0.3532], ["Se", "4i", 0.3728, 0, 0.1378]], "relaxed_in": "r²SCAN+rVV10", "starting_structure": "a calculated one from the Alexandria database"}, "ground_state": {"method": "r²SCAN+rVV10", "program": "dft", "energy_above_hull_meV_per_atom": 109, "magnetic_order": "none"}, "notes_on_the_results": {"notes": ["At Te, Se1 and Se2, a coarser mesh of k-points may change the gradient by up to a quarter, or by 0.04 × 10²¹ V/m² where it is small."]}, "run_times": {"this_property": ["r²SCAN+rVV10 single point with electric field gradients, 2 runs (6 atoms): 13 s (1,344 k-points) and 23 s (2,646 k-points) on 16 vCPUs (AMD EPYC)."]}}